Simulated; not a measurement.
{"material": "amorphous In₄₅Sn₃₇Ga₁₈ oxide", "family": "amorphous oxide semiconductors", "design": {"base": "In", "second": "Sn", "second_percent": 37, "third": "Ga", "third_percent": 18, "fourth": null, "fourth_percent": 0}, "nominal_atomic_percent": {"Ga": 6.7, "In": 16.76, "O": 62.76, "Sn": 13.78}, "method": "One cell of this glass, which learned potentials quenched from the melt and DFT then relaxed. One cell's values scatter about the glass's. Springs kept the hot anions from pairing. So fast a quench leaves more disorder than a real glass has, and the composition may really crystallise or unmix. VASP then calculated the cells in r²SCAN+rVV10 at one k-point, without spin. A cell counts as relaxed if no force is over 0.15 eV/Å. A learned potential proposes how the ions follow a strain or a field, and directions in which it slides are pinned. That can leave one cell's modulus a fifth too high. The moduli are Voigt's averages, an upper bound. Neighbours are counted within 1.32 times the cation's usual distance to its three nearest anions, and their means are over the cations. The mean bond length averages each kind of bond's median. The formation energy is from the elements' crystals and molecules, whose runs had their own cutoff and k-meshes, with no correction. The electrons' responses are plain r²SCAN's. ε∞ is from our DFT code, by perturbation theory on a 3×3×3 mesh, with the cells as VASP had relaxed them. The ions' part of κ is VASP's, with Born charges from a finite field at one k-point. The spectrum is VASP's, of independent electrons on a 3×3×3 mesh, with the empty bands raised by HSE06's shift. Tauc's line is fitted where α is 30,000 to 200,000 per cm, and no gap is given where it ends well below the cells' lowest transitions. The index is at 633 nm, from our DFT code's ε∞, with that spectrum's dispersion.", "check_against_measurements": {"summary": "Against measurements on dense films and bulk glasses of oxides and oxynitrides, this method's mean error, and its root-mean-square error in a change, were: density 1% low and 5% (45 cases); Young's modulus 18% low and 21% (29 cases); index 1% high and 3% (34 cases); dielectric constant κ 3% low and 37% (76 cases); Tauc gap 13% low and 23% (31 cases, and 1 with no value). Over amorphous materials of all sorts, they were 1% high and 2% for 50 bond lengths, and 1% high and 13% for 53 coordination numbers. No formation energy or thermal conductivity was compared. Those cases had ε∞ from VASP's finite field at one k-point, so the index and κ with our DFT code's ε∞ haven't been compared with measurements.", "properties": {"density": {"bar": "met", "least_change_taken_as_resolved": "12%"}, "Young's modulus": {"bar": "missed, with an error in a change of 21% (23% among films), against a bar of 11% and 64% for predicting no change", "least_change_taken_as_resolved": "26%"}, "refractive index": {"bar": "missed, with an error in a change of 4.1% among films, against a bar of 3.5% and 19% for predicting no change", "least_change_taken_as_resolved": "7%"}, "dielectric constant κ": {"bar": "missed, with an error in a change of 37% (45% among films), against a bar of 15% and 90% for predicting no change", "least_change_taken_as_resolved": "57%"}, "mean bond length": {"bar": "missed, with an error in a change of 2.7% among films, against a bar of 2% and 22% for predicting no change", "least_change_taken_as_resolved": "4%"}, "mean coordination number": {"bar": "missed, with an error in a change of 13% (15% among films), against a bar of 10% and 69% for predicting no change", "least_change_taken_as_resolved": "17%"}}}, "atoms_in_the_cell": {"Ga": 7, "In": 17, "O": 64, "Sn": 14}, "density_g_per_cm3": 6.454, "youngs_modulus_gpa": 121.764, "mean_coordination": 5.447, "mean_bond_length_angstrom": 2.075, "formation_energy_ev_per_atom": -1.807, "static_dielectric_constant": 15.27, "refractive_index": 2.116, "bulk_modulus_gpa": 113.485, "shear_modulus_gpa": 46.082, "electronic_dielectric_constant": 4.239, "hse06_gap_between_levels_at_gamma_ev": 2.192, "failures": [], "structure_from_the_learned_potential": {"cubic_cell_side_angstrom": 10.968, "positions_angstrom": {"Ga": [[3.172, 3.738, 10.491], [0.85, 5.566, 10.877], [9.013, 4.927, 0.645], [3.434, 7.933, 1.782], [1.927, 5.048, 2.475], [6.243, 2.793, 5.079], [9.932, 7.256, 6.029]], "In": [[9.118, 7.607, 9.424], [0.22, 7.962, 2.83], [7.151, 7.627, 1.317], [2.327, 7.185, 5.105], [4.886, 5.2, 3.106], [6.174, 10.475, 1.978], [6.634, 5.162, 9.474], [5.092, 5.945, 6.39], [10.325, 1.561, 5.507], [8.985, 9.846, 4.439], [3.781, 2.061, 2.727], [0.346, 0.259, 2.333], [8.679, 2.353, 2.602], [8.093, 5.129, 4.141], [0.737, 9.133, 10.579], [10.389, 10.755, 8.101], [8.273, 0.036, 10.426]], "O": [[0.483, 9.89, 4.036], [5.331, 6.272, 8.329], [10.701, 9.383, 1.438], [1.845, 3.882, 0.921], [5.869, 4.583, 5.02], [2.52, 8.987, 5.999], [0.705, 6.276, 1.613], [7.044, 8.294, 9.021], [6.002, 1.808, 6.677], [9.087, 5.585, 5.884], [8.75, 5.671, 8.914], [0.678, 7.262, 6.625], [10.48, 4.26, 10.635], [8.852, 6.763, 0.483], [2.884, 5.748, 6.576], [5.139, 9.733, 7.352], [1.883, 2.758, 9.457], [2.374, 5.401, 9.793], [9.03, 4.431, 2.416], [0.708, 1.211, 7.147], [9.919, 1.284, 9.722], [0.196, 3.181, 4.694], [7.966, 3.007, 4.5], [2.127, 0.929, 3.41], [3.228, 0.387, 6.269], [0.372, 7.057, 9.696], [7.361, 9.179, 3.223], [9.652, 7.788, 4.274], [7.985, 10.898, 8.218], [5.428, 3.424, 2.203], [6.541, 7.59, 5.941], [9.242, 2.451, 7.154], [3.221, 7.887, 8.599], [4.367, 6.787, 4.544], [7.292, 3.898, 7.856], [9.513, 0.723, 3.605], [7.517, 4.035, 0.062], [7.199, 1.355, 1.463], [3.944, 2.032, 0.403], [3.432, 6.082, 1.879], [6.756, 6.417, 3.124], [1.211, 5.713, 4.175], [2.634, 8.961, 0.484], [4.902, 9.744, 10.314], [9.763, 9.535, 9.776], [4.231, 0.061, 1.905], [1.446, 0.506, 0.322], [5.19, 8.362, 2.163], [6.757, 1.533, 9.853], [4.56, 9.799, 4.39], [7.433, 9.585, 0.619], [3.383, 0.467, 8.918], [4.958, 3.936, 10.075], [5.85, 6.688, 10.914], [10.429, 1.959, 1.496], [1.232, 9.775, 8.63], [9.764, 10.667, 6.147], [2.358, 8.362, 3.268], [3.012, 3.923, 3.638], [5.244, 1.502, 4.237], [7.091, 10.286, 5.585], [9.062, 8.273, 7.275], [3.07, 3.168, 6.515], [0.46, 4.662, 7.379]], "Sn": [[5.99, 2.706, 0.375], [2.465, 10.212, 4.424], [7.472, 1.896, 8.025], [5.097, 7.927, 9.539], [1.669, 4.167, 5.514], [0.367, 2.315, 10.752], [5.228, 0.137, 5.786], [2.442, 1.808, 7.738], [3.437, 10.961, 0.028], [3.065, 9.731, 7.773], [7.21, 9.148, 7.243], [9.364, 4.424, 7.506], [1.664, 6.36, 8.153], [5.842, 8.173, 4.146]]}}, "structure_relaxed_by_dft": {"cubic_cell_side_angstrom": 10.967, "positions_angstrom": {"Ga": [[3.173, 3.734, 10.489], [0.85, 5.568, 10.869], [9.019, 4.931, 0.64], [3.437, 7.924, 1.769], [1.92, 5.035, 2.48], [6.254, 2.792, 5.078], [9.93, 7.255, 6.033]], "In": [[9.113, 7.613, 9.43], [0.215, 7.945, 2.826], [7.152, 7.63, 1.321], [2.33, 7.188, 5.109], [4.89, 5.198, 3.111], [6.16, 10.48, 1.983], [6.625, 5.17, 9.475], [5.098, 5.938, 6.391], [10.324, 1.563, 5.501], [8.981, 9.846, 4.435], [3.774, 2.06, 2.731], [0.334, 0.259, 2.33], [8.676, 2.359, 2.598], [8.112, 5.146, 4.141], [0.734, 9.137, 10.572], [10.378, 10.748, 8.091], [8.27, 0.033, 10.425]], "O": [[0.478, 9.878, 4.036], [5.337, 6.292, 8.323], [10.71, 9.377, 1.439], [1.845, 3.858, 0.929], [5.868, 4.583, 5.021], [2.512, 8.996, 5.991], [0.701, 6.27, 1.61], [7.043, 8.308, 9.031], [6.006, 1.8, 6.679], [9.092, 5.575, 5.901], [8.747, 5.672, 8.927], [0.685, 7.27, 6.627], [10.481, 4.253, 10.612], [8.859, 6.774, 0.491], [2.891, 5.746, 6.582], [5.133, 9.723, 7.351], [1.885, 2.749, 9.453], [2.387, 5.399, 9.792], [9.042, 4.438, 2.418], [0.699, 1.225, 7.155], [9.903, 1.295, 9.707], [0.214, 3.181, 4.696], [7.982, 3.018, 4.5], [2.115, 0.932, 3.408], [3.228, 0.398, 6.253], [0.372, 7.06, 9.686], [7.359, 9.183, 3.227], [9.637, 7.767, 4.267], [7.979, 10.896, 8.212], [5.414, 3.425, 2.2], [6.548, 7.591, 5.945], [9.239, 2.45, 7.151], [3.217, 7.888, 8.6], [4.367, 6.791, 4.549], [7.28, 3.901, 7.862], [9.507, 0.726, 3.602], [7.51, 4.039, 0.07], [7.182, 1.356, 1.478], [3.951, 2.023, 0.398], [3.431, 6.066, 1.875], [6.759, 6.418, 3.126], [1.21, 5.716, 4.179], [2.637, 8.95, 0.462], [4.91, 9.756, 10.325], [9.762, 9.54, 9.78], [4.205, 0.048, 1.916], [1.439, 0.503, 0.319], [5.192, 8.36, 2.163], [6.759, 1.535, 9.858], [4.562, 9.793, 4.388], [7.437, 9.591, 0.631], [3.388, 0.462, 8.914], [4.96, 3.936, 10.067], [5.845, 6.695, 10.915], [10.415, 1.955, 1.483], [1.232, 9.784, 8.623], [9.773, 10.659, 6.137], [2.36, 8.361, 3.259], [3.016, 3.921, 3.658], [5.257, 1.493, 4.224], [7.088, 10.288, 5.583], [9.061, 8.276, 7.284], [3.085, 3.175, 6.528], [0.466, 4.666, 7.391]], "Sn": [[5.99, 2.706, 0.378], [2.466, 10.205, 4.402], [7.471, 1.899, 8.032], [5.097, 7.94, 9.539], [1.684, 4.168, 5.517], [0.362, 2.309, 10.741], [5.227, 0.137, 5.783], [2.444, 1.803, 7.734], [3.431, 10.961, 0.026], [3.059, 9.73, 7.766], [7.21, 9.149, 7.244], [9.37, 4.419, 7.524], [1.668, 6.357, 8.155], [5.845, 8.169, 4.15]]}}, "run_times": ["r²SCAN response to a field in our DFT code, 4 runs (102 atoms): 28 to 31 s each on one H100."]}